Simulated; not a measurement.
{"material": "amorphous SiO₂/largely crystalline HfO₂ with an oxide layer of 50% Dy and 50% Gd", "family": "dipole layers between amorphous silica and largely crystalline hafnia", "design": {"dopant": "Dy", "codopant": "Gd", "share": 50}, "added_cations_1e14_per_cm2": {"Dy": 3.63, "Gd": 3.63}, "method": "Learned potentials made this structure. NEP89 quenched the two films, and PET-MAD relaxed them, and then, with every mass set to 25 u, melted the middle of the stack at 5000 K, held it at 3200 K for 4.5 ps, cooled it to 1400 K in 9 ps and then to 100 K, and relaxed it. r²SCAN in VASP at 420 eV (PAW, Γ point, dipole correction) then relaxed it for up to 12 steps, towards 0.12 eV/Å. Atoms tagged 0 stayed where the potentials put them, and those tagged 2 moved as one body. A threshold shift is the vacuum step of a blank, which is the same stack with a layer of HfO₂, less this stack's. The learned potential is poor for open 4f shells, so it melted Y in place of Dy, and only the DFT relaxation tells the two apart. There Dy is trivalent, with its 4f electrons held in the core, so their levels are left out of the gap. The learned potential is poor for open 4f shells, so it melted Y in place of Gd, and only the DFT relaxation tells the two apart. There Gd is trivalent, with its 4f electrons held in the core, so their levels are left out of the gap. Our DFT code has no PAW file of Eu, Gd or Yb with 4f in the core, so VASP calculated these cells. The undoped ones are our DFT code's.", "check_against_measurements": "This method missed its check: for six elements, differences between mean shifts were 0.32 V off, where 0.25 was allowed and predicting no change gives 0.44. That supports a large change's direction, and not its size. The other quantities are unchecked. Measured with Dy alone, in other stacks: about −0.25 V from a 1 nm cap, of which an unknown share reached the interface (Van Elshocht et al., Journal of Vacuum Science and Technology B 27, 209, 2009). Measured with Gd alone, in other stacks: about −0.35 V from a cap of unknown dose, though +0.11 V without the gate's silicon overlayer (Caraveo-Frescas et al., Applied Physics Letters, 2012).", "limits": "There is no silicon channel, gate metal or fixed charge, and the layer was put at the interface by hand. The potentials have no explicit long-range electrostatics. PET-MAD's energies favour large dipoles more than r²SCAN's do, so it probably exaggerates differences between layers. The slab's free faces can set its gap. The melt's height is fixed by an assumed volume for each oxide, which the added thickness mostly repeats.", "note": "This is one small glass. Its step scatters from glass to glass by 0.6 to 1.2 V, depending on the layer, so only the mean of many is a prediction. A state's shares are of its weight inside VASP's PAW spheres, and another division would give other shares.", "caution": "Some of these results are doubtful; see the notes after them.", "zero_of_the_shifts": "The blank only adds HfO₂ to HfO₂, which should shift nothing, yet its vacuum step lies 0.26 ± 0.05 V from that of the stack with no layer, for an unknown cause. So the zero of these shifts is unsure by about that much, and those from the blank were mostly more negative than the measured ones.", "threshold_shift_of_all_cells_V": {"mean": -0.397, "standard_error": 0.07, "cells": 128, "mean_from_the_stack_with_no_layer": -0.133}, "r2SCAN": {"vacuum_step_hafnia_less_silica_eV": -0.354, "slab_gap_eV": 4.278, "highest_filled_state_shares": {"O": 0.93, "Si": 0.0, "Hf": 0.05, "Gd": 0.0, "Dy": 0.01}, "lowest_empty_state_shares": {"O": 0.38, "Si": 0.19, "Hf": 0.16, "Gd": 0.18, "Dy": 0.08}, "threshold_shift_V": -1.166, "largest_force_left_eV_per_angstrom": 0.329, "dopants": {"Dy": {"effective_coordination_number": 5.28, "oxygen_bond_angstrom": 2.275, "share_of_its_oxygens_on_Si": 0.35, "share_of_its_oxygens_on_Hf": 0.75}, "Gd": {"effective_coordination_number": 5.23, "oxygen_bond_angstrom": 2.292, "share_of_its_oxygens_on_Si": 0.53, "share_of_its_oxygens_on_Hf": 0.63}}, "Si_O_Si_bridges": 41, "oxygens_on_one_Si": 13, "O_O_bonds": 0}, "structure_from_the_learned_potentials": {"cell_angstrom": [10.5, 10.5, 29.0], "elements": "O Si O Si O O O Si O O Si Si O O Si Si O Si O Si O O O O O O Si O O Si Si O Si O O O O O O O O O Si O Si Si Si Si O O O O O O O O Si Si O O O O Si Si O O Si O O O O Si O O Hf O Hf O O O O O O O Hf Hf O Hf O O O O O O O O O O O Hf O Hf O O O Hf Hf O Hf O Hf O O O O Hf O O O O O Hf Hf Hf O Hf O Hf O O O O O Hf Hf O Hf Hf Hf O Hf O Hf O O Gd O O O O O O Gd Gd O Dy Dy O O Dy Dy O O Gd", "tags": "10011010111001110001011000111001110010000001100101111000100010110011111012112111111111122212211122222221211122212221212122211111222121122221112211111111111111111111", "positions_angstrom": [[6.014, 0.865, 12.371], [8.084, 5.656, 6.495], [2.458, 1.23, 7.691], [0.898, 1.303, 11.924], [4.039, 6.226, 9.885], [4.621, 7.228, 5.4], [2.632, 2.97, 9.735], [8.967, 0.831, 7.079], [3.574, 6.957, 12.526], [6.176, 8.152, 10.437], [2.996, 3.355, 11.294], [7.81, 8.662, 6.696], [7.625, 8.585, 8.33], [8.553, 6.874, 10.64], [2.998, 6.312, 11.185], [6.713, 9.337, 9.452], [8.011, 5.58, 8.123], [2.859, 3.557, 5.662], [8.404, 7.239, 6.168], [7.061, 7.339, 11.514], [5.014, 1.647, 7.138], [7.234, 1.13, 14.781], [10.344, 2.582, 11.969], [6.356, 9.006, 6.064], [0.539, 3.223, 7.86], [4.599, 8.04, 7.863], [6.77, 1.357, 11.024], [9.24, 4.406, 10.194], [7.975, 8.385, 12.39], [5.016, 5.669, 5.814], [3.93, 6.607, 8.29], [7.425, 10.49, 10.376], [1.251, 7.399, 9.099], [2.317, 4.841, 11.487], [9.648, 1.973, 6.131], [4.716, 5.544, 7.392], [0.927, 0.722, 10.41], [10.43, 6.488, 8.847], [6.643, 5.344, 5.73], [5.637, 10.237, 8.653], [2.336, 6.854, 8.047], [2.965, 3.714, 7.274], [6.07, 1.26, 8.285], [7.847, 2.486, 11.409], [10.209, 0.763, 16.611], [10.417, 3.417, 6.341], [4.815, 8.59, 6.334], [9.434, 8.182, 11.696], [9.85, 0.458, 8.374], [9.686, 9.301, 10.598], [0.023, 7.78, 12.733], [2.242, 2.194, 12.198], [1.76, 7.209, 10.61], [3.967, 4.629, 5.067], [7.546, 1.38, 7.638], [0.984, 8.976, 8.939], [6.028, 0.48, 13.984], [3.644, 0.997, 6.549], [3.87, 9.921, 6.119], [9.304, 4.615, 6.11], [4.39, 3.467, 12.081], [1.226, 3.705, 5.358], [9.062, 5.794, 9.378], [9.066, 3.519, 11.564], [8.76, 9.914, 6.292], [3.258, 1.998, 5.302], [0.094, 10.149, 9.549], [5.942, 9.366, 14.266], [5.96, 2.007, 9.739], [9.018, 4.434, 12.881], [0.599, 0.267, 13.07], [2.073, 2.758, 8.226], [6.358, 3.986, 15.233], [3.206, 9.167, 22.111], [3.311, 1.551, 19.676], [9.104, 4.404, 15.568], [1.453, 8.053, 22.397], [8.519, 2.769, 20.325], [2.887, 10.13, 19.252], [4.846, 2.825, 20.312], [9.078, 10.062, 16.785], [9.815, 7.625, 18.148], [1.432, 2.324, 20.197], [1.444, 7.341, 20.072], [4.688, 9.302, 18.679], [3.359, 6.398, 19.715], [2.808, 9.501, 14.601], [10.204, 0.14, 23.499], [8.452, 4.237, 23.926], [4.951, 4.237, 23.933], [6.62, 3.189, 17.9], [8.455, 1.431, 23.874], [1.456, 9.491, 23.923], [8.032, 0.631, 19.258], [8.755, 7.134, 15.285], [3.013, 1.998, 17.694], [10.203, 9.167, 22.11], [8.452, 9.489, 23.925], [4.953, 6.68, 23.876], [3.205, 5.387, 23.502], [10.2, 1.39, 21.915], [3.206, 0.136, 23.502], [1.45, 6.681, 23.868], [8.473, 8.007, 20.292], [1.449, 1.433, 23.872], [9.999, 6.314, 19.752], [10.077, 1.574, 19.772], [5.737, 6.705, 15.452], [6.704, 0.138, 23.502], [3.206, 3.917, 22.111], [8.452, 2.802, 22.4], [3.393, 7.676, 18.188], [6.7, 3.918, 22.112], [3.205, 1.39, 21.92], [4.954, 9.488, 23.929], [3.129, 0.612, 15.846], [6.698, 6.641, 21.92], [8.254, 5.464, 19.992], [6.701, 9.169, 22.11], [0.996, 7.594, 16.121], [10.203, 6.639, 21.915], [8.452, 8.053, 22.399], [6.702, 5.386, 23.504], [10.168, 6.11, 16.504], [4.997, 7.856, 20.26], [8.695, 9.359, 18.797], [1.148, 10.49, 16.462], [5.806, 4.987, 17.098], [1.456, 4.239, 23.925], [3.205, 6.64, 21.918], [4.957, 1.431, 23.878], [5.282, 0.599, 19.339], [8.455, 6.678, 23.869], [2.316, 3.887, 17.138], [6.813, 6.721, 19.585], [10.204, 3.915, 22.11], [4.953, 8.05, 22.4], [1.455, 2.801, 22.398], [10.204, 5.387, 23.498], [1.141, 4.834, 15.753], [6.655, 2.108, 19.666], [2.39, 2.544, 15.196], [4.952, 2.8, 22.402], [6.702, 1.392, 21.918], [5.22, 5.561, 19.006], [7.627, 5.532, 14.221], [9.894, 1.664, 15.301], [2.669, 4.774, 18.86], [7.277, 6.263, 17.556], [6.734, 8.667, 18.301], [3.961, 4.557, 16.3], [10.49, 10.132, 19.317], [4.322, 3.375, 14.265], [7.922, 2.613, 16.143], [10.103, 1.919, 17.756], [1.422, 8.692, 18.157], [7.126, 8.253, 16.103], [4.425, 9.912, 16.79], [6.466, 6.222, 12.421], [4.287, 7.92, 14.268], [0.26, 3.4, 14.352], [0.069, 5.151, 18.248], [4.656, 1.233, 14.571], [0.7, 9.005, 14.431]]}, "structure_after_r2SCAN": {"cell_angstrom": [10.5, 10.5, 29.0], "elements": "O Si O Si O O O Si O O Si Si O O Si Si O Si O Si O O O O O O Si O O Si Si O Si O O O O O O O O O Si O Si Si Si Si O O O O O O O O Si Si O O O O Si Si O O Si O O O O Si O O Hf O Hf O O O O O O O Hf Hf O Hf O O O O O O O O O O O Hf O Hf O O O Hf Hf O Hf O Hf O O O O Hf O O O O O Hf Hf Hf O Hf O Hf O O O O O Hf Hf O Hf Hf Hf O Hf O Hf O O Gd O O O O O O Gd Gd O Dy Dy O O Dy Dy O O Gd", "tags": "10011010111001110001011000111001110010000001100101111000100010110011111012112111111111122212211122222221211122212221212122211111222121122221112211111111111111111111", "positions_angstrom": [[6.038, 1.001, 12.321], [8.084, 5.656, 6.495], [2.458, 1.23, 7.691], [0.913, 1.392, 11.819], [4.028, 6.22, 9.894], [4.621, 7.228, 5.4], [2.604, 3.034, 9.699], [8.967, 0.831, 7.079], [3.566, 6.947, 12.604], [6.103, 8.143, 10.355], [3.045, 3.345, 11.227], [7.81, 8.662, 6.696], [7.625, 8.585, 8.33], [8.508, 6.882, 10.53], [3.02, 6.311, 11.236], [6.702, 9.339, 9.441], [8.011, 5.58, 8.123], [2.859, 3.557, 5.662], [8.404, 7.239, 6.168], [6.947, 7.224, 11.359], [5.014, 1.647, 7.138], [7.044, 0.862, 14.895], [10.509, 2.788, 11.811], [6.356, 9.006, 6.064], [0.539, 3.223, 7.86], [4.599, 8.04, 7.863], [6.812, 1.392, 10.979], [9.243, 4.395, 10.08], [7.855, 8.205, 12.348], [5.016, 5.669, 5.814], [3.93, 6.607, 8.29], [7.403, 10.473, 10.382], [1.257, 7.396, 9.11], [2.363, 4.818, 11.589], [9.648, 1.973, 6.131], [4.716, 5.544, 7.392], [0.925, 0.756, 10.326], [10.43, 6.488, 8.847], [6.643, 5.344, 5.73], [5.637, 10.237, 8.653], [2.336, 6.854, 8.047], [2.965, 3.714, 7.274], [6.07, 1.26, 8.285], [7.993, 2.416, 11.33], [10.145, 1.078, 16.249], [10.417, 3.417, 6.341], [4.815, 8.59, 6.334], [9.329, 8.135, 11.599], [9.85, 0.458, 8.374], [9.612, 9.295, 10.548], [-0.044, 7.778, 12.612], [2.352, 2.12, 12.087], [1.772, 7.169, 10.614], [3.967, 4.629, 5.067], [7.546, 1.38, 7.638], [0.984, 8.976, 8.939], [5.824, 0.556, 13.878], [3.644, 0.997, 6.549], [3.87, 9.921, 6.119], [9.304, 4.615, 6.11], [4.504, 3.485, 11.824], [1.226, 3.705, 5.358], [9.066, 5.798, 9.337], [9.11, 3.553, 11.459], [8.76, 9.914, 6.292], [3.258, 1.998, 5.302], [0.079, 10.143, 9.544], [5.554, 9.448, 13.993], [6.002, 2.045, 9.705], [8.984, 4.517, 12.732], [0.382, 0.374, 12.882], [2.073, 2.758, 8.226], [6.324, 4.198, 14.937], [3.116, 9.509, 21.694], [3.241, 1.836, 19.307], [9.056, 4.703, 15.376], [1.364, 8.395, 21.979], [8.424, 3.045, 19.928], [2.834, 10.424, 18.9], [4.76, 3.12, 19.915], [9.133, 10.267, 16.372], [9.78, 7.942, 17.809], [1.344, 2.64, 19.779], [1.385, 7.691, 19.706], [4.626, 9.604, 18.286], [3.302, 6.736, 19.337], [2.546, 9.808, 14.332], [10.115, 0.482, 23.082], [8.364, 4.579, 23.508], [4.862, 4.579, 23.516], [6.53, 3.511, 17.583], [8.366, 1.774, 23.457], [1.367, 9.833, 23.506], [7.926, 0.983, 18.664], [8.79, 7.54, 15.035], [2.951, 2.318, 17.351], [10.114, 9.509, 21.693], [8.363, 9.831, 23.508], [4.864, 7.022, 23.459], [3.116, 5.729, 23.084], [10.112, 1.732, 21.498], [3.116, 0.478, 23.085], [1.361, 7.023, 23.451], [8.362, 8.375, 19.883], [1.36, 1.775, 23.455], [9.935, 6.662, 19.412], [10.0, 1.9, 19.378], [5.735, 6.968, 15.226], [6.615, 0.48, 23.084], [3.117, 4.259, 21.693], [8.363, 3.144, 21.982], [3.331, 7.972, 17.79], [6.61, 4.26, 21.695], [3.116, 1.732, 21.502], [4.865, 9.83, 23.512], [2.978, 0.891, 15.505], [6.609, 6.983, 21.502], [8.208, 5.818, 19.69], [6.612, 9.511, 21.692], [1.063, 7.814, 15.871], [10.114, 6.982, 21.498], [8.363, 8.395, 21.982], [6.613, 5.728, 23.086], [10.109, 6.393, 16.265], [4.93, 8.201, 19.855], [8.613, 9.68, 18.366], [1.088, 10.841, 16.226], [5.784, 5.324, 16.789], [1.367, 4.581, 23.508], [3.116, 6.982, 21.501], [4.868, 1.773, 23.461], [5.195, 0.908, 18.902], [8.366, 7.02, 23.452], [2.288, 4.203, 16.83], [6.771, 7.035, 19.215], [10.116, 4.257, 21.693], [4.864, 8.392, 21.983], [1.366, 3.144, 21.981], [10.115, 5.729, 23.081], [1.091, 5.159, 15.5], [6.565, 2.389, 19.289], [2.291, 2.86, 14.908], [4.864, 3.142, 21.985], [6.613, 1.734, 21.501], [5.158, 5.913, 18.638], [7.617, 5.824, 14.021], [9.78, 1.932, 14.918], [2.618, 5.109, 18.53], [7.305, 6.499, 17.259], [6.656, 8.979, 17.839], [3.912, 4.915, 15.998], [10.368, 10.47, 18.962], [4.293, 3.702, 13.999], [7.787, 2.782, 15.875], [9.994, 2.254, 17.36], [1.369, 9.03, 17.842], [7.045, 8.712, 15.639], [4.25, 10.119, 16.395], [6.424, 5.957, 12.082], [3.862, 8.073, 14.455], [0.217, 3.73, 14.135], [0.009, 5.446, 17.977], [4.564, 1.517, 14.347], [0.333, 9.202, 14.319]]}, "notes_on_the_results": {"known_limit": "Where our DFT code holds a lanthanide's 4f shell in the core, it uses pslibrary's PAW files with an added f projector. That projector was set by agreement with VASP, so a repeat in VASP isn't wholly independent. "}, "run_times": ["melt and quench of 2 cells with the learned potential PET-MAD, 64 runs (164 atoms): 2,118 to 5,476 s each on 4 vCPUs (AMD EPYC, Intel Xeon).", "r²SCAN relaxation in VASP, 128 runs (164 atoms): 1,031 to 5,583 s each on 16 vCPUs (AMD EPYC, Intel Xeon).", "HSE06 single point in VASP, 4 runs (164 atoms): 1,487 to 2,239 s each on 16 vCPUs (AMD EPYC)."]}